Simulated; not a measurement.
{"formula": "SrZn2", "space_group": "Imma", "property": "shifts of the vibrations at Γ with pressure", "method": {"name": "harmonic modes at Γ, from force constants by perturbation theory in r²SCAN, in cells with 2% less and more volume, with the shape and atoms relaxed", "program": "The DFT code, with our own scripts for the modes and their slopes", "known_error": "In our only test on a metal, Sb, the slope was nearly twice the measured one, while in 14 insulators without moments, half of 62 measured slopes, all under 10 cm⁻¹ per GPa, were met within 0.4."}, "notes": ["A Grüneisen parameter is −d ln ν/d ln V, and a slope is that times the frequency over the bulk modulus, both at zero pressure and 0 K.", "In our tests, two codes' Grüneisen parameters differed by up to 0.15 for lines above 170 cm⁻¹, and mostly by up to 0.4 for those from 90 to 150, and none under 90 was compared. For a line near 90 cm⁻¹ that pressure softens fast, they were −5.9 and −4.4.", "In our tests on 20 non-magnetic metals in r²SCAN, 1.5 times the k-points along each axis changed the highest line's Grüneisen parameter by 3% or less in 18, and by 10 and 14% in the other two.", "The k-points can move a metal's low modes far: in our tests a denser mesh raised one by half in one metal, and made a large imaginary one real in another."], "caution": "Some of these results are doubtful; see the notes after them.", "values": {"highest_mode_slope_cm-1_per_GPa": 5.3, "highest_mode_gruneisen_parameter": 1.4, "least_gruneisen_parameter_of_modes_from_50_cm-1": 0.9, "modes": [{"frequency_cm-1": 74, "symmetry": "Ag", "allowed_in": "Raman", "gruneisen_parameter": 3.9, "slope_cm-1_per_GPa": 7.4, "kinetic_energy_and_motion": "Zn 63%, Sr 37%"}, {"frequency_cm-1": 75, "symmetry": "B3g", "allowed_in": "Raman", "gruneisen_parameter": 2.2, "slope_cm-1_per_GPa": 4.2, "kinetic_energy_and_motion": "Zn 62%, Sr 38%"}, {"frequency_cm-1": 96, "symmetry": "B2g", "allowed_in": "Raman", "gruneisen_parameter": 1.8, "slope_cm-1_per_GPa": 4.5, "kinetic_energy_and_motion": "Sr 70%, Zn 30%"}, {"frequency_cm-1": 97, "symmetry": "B1u", "allowed_in": "infrared", "gruneisen_parameter": 2.8, "slope_cm-1_per_GPa": 7.0, "kinetic_energy_and_motion": "Zn 88%"}, {"frequency_cm-1": 101, "symmetry": "B1g", "allowed_in": "Raman", "gruneisen_parameter": 0.9, "slope_cm-1_per_GPa": 2.4, "kinetic_energy_and_motion": "Zn 100%"}, {"frequency_cm-1": 102, "symmetry": "B2u", "allowed_in": "infrared", "gruneisen_parameter": 1.2, "slope_cm-1_per_GPa": 3.1, "kinetic_energy_and_motion": "Zn 75%, Sr 25%"}, {"frequency_cm-1": 103, "symmetry": "B3g", "allowed_in": "Raman", "gruneisen_parameter": 0.9, "slope_cm-1_per_GPa": 2.4, "kinetic_energy_and_motion": "Zn 91%"}, {"frequency_cm-1": 124, "symmetry": "B1u", "allowed_in": "infrared", "gruneisen_parameter": 1.8, "slope_cm-1_per_GPa": 5.7, "kinetic_energy_and_motion": "Zn 52%, Sr 48%"}, {"frequency_cm-1": 126, "symmetry": "B3u", "allowed_in": "infrared", "gruneisen_parameter": 1.6, "slope_cm-1_per_GPa": 5.0, "kinetic_energy_and_motion": "Sr 60%, Zn 40%"}, {"frequency_cm-1": 131, "symmetry": "B2u", "allowed_in": "infrared", "gruneisen_parameter": 1.6, "slope_cm-1_per_GPa": 5.2, "kinetic_energy_and_motion": "Zn 66%, Sr 34%"}, {"frequency_cm-1": 131, "symmetry": "Ag", "allowed_in": "Raman", "gruneisen_parameter": 2.5, "slope_cm-1_per_GPa": 8.3, "kinetic_energy_and_motion": "Zn 98%"}, {"frequency_cm-1": 135, "symmetry": "Au", "allowed_in": "neither Raman nor infrared", "gruneisen_parameter": 1.5, "slope_cm-1_per_GPa": 5.0, "kinetic_energy_and_motion": "Zn 100%"}, {"frequency_cm-1": 141, "symmetry": "Ag", "allowed_in": "Raman", "gruneisen_parameter": 1.9, "slope_cm-1_per_GPa": 6.9, "kinetic_energy_and_motion": "Sr 61%, Zn 39%"}, {"frequency_cm-1": 148, "symmetry": "B3g", "allowed_in": "Raman", "gruneisen_parameter": 1.7, "slope_cm-1_per_GPa": 6.2, "kinetic_energy_and_motion": "Sr 53%, Zn 47%"}, {"frequency_cm-1": 148, "symmetry": "B2g", "allowed_in": "Raman", "gruneisen_parameter": 1.4, "slope_cm-1_per_GPa": 5.3, "kinetic_energy_and_motion": "Zn 70%, Sr 30%"}], "bulk_modulus_GPa": 39, "percent_change_of_axes_for_1_percent_of_volume": {"a": 0.22, "b": 0.33, "c": 0.45}}, "structure": {"cell": {"a": 4.753, "b": 7.712, "c": 7.637}, "sites": [["Sr", "4e", 0, 0.25, 0.0548], ["Zn", "8h", 0, 0.0703, 0.6624]], "relaxed_in": "r²SCAN", "starting_structure": "a measured one from the Crystallography Open Database"}, "ground_state": {"method": "r²SCAN", "program": "dft", "energy_above_hull_meV_per_atom": 0, "magnetic_order": "none"}, "notes_on_the_results": {"notes": ["If it's really a metal, free electrons largely hide the infrared lines.", "A separate calculation of its harmonic spectrum, by frozen waves, found no imaginary mode at its own wavevectors."]}, "run_times": {"this_property": ["r²SCAN relaxation in a fixed cell, 4 runs (6 atoms, 768 k-points): from 21 s (3 steps) to 77 s (4 steps) on 4 vCPUs, summing to 2.9 min.", "r²SCAN relaxation in a fixed cell, 4 runs (6 atoms, 768 k-points): from 8 s (1 step) to 13 s (3 steps) on 16 vCPUs (AMD EPYC), summing to 42 s.", "r²SCAN DFPT Γ-point phonons with their ground state, 3 runs (6 atoms, 768 k-points): 3.9 to 4.8 min each on 16 vCPUs (AMD EPYC), summing to 13 min.", "Together these used 3.8 vCPU-hours."]}}